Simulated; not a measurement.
{"formula": "Ti12InSn3", "space_group": "Pmmm", "property": "electric field gradients and quadrupole couplings", "method": {"name": "r²SCAN", "program": "dft", "known_error": "In our tests on 74 crystals, none a known magnet or with a U, 83 quadrupole couplings lay typically 10% from the measured ones, but small ones can be far off, and in four salts with nearly degenerate d orbitals Fe's Mössbauer splittings were mostly 1.6 to 3 times too large."}, "notes": ["The gradients are for atoms at rest. Vzz is the tensor's principal value of largest size. A coupling is the size of eQVzz/h, for the isotope's tabulated quadrupole moment Q (Stone, IAEA, INDC(NDS)-0833, 2021). A site's number counts its element's sites in the structure's order.", "Spin–orbit coupling is left out, which can move the gradients at and beside In and Sn. In our tests it moved some heavy elements' by next to nothing, and Bi's in Bi₂Se₃ by over half.", "The gradients are those of the magnetic state, whose order, uneven filling of the orbitals or slight distortion can give a site a gradient or an asymmetry that the structure's symmetry forbids. Where it makes a site's atoms differ, the largest is given. An NQR line leaves out the hyperfine field of that order, which would split it.", "The remaining notes are on the crystal's structure and ground state.", "r²SCAN can give a metal moments that are too large, or that the real one lacks, and can choose the wrong order."], "values": {"sites": {"Ti1": {"Vzz_1e21_V_per_m2": 0.72, "asymmetry": 0.26, "isotope": "49Ti", "quadrupole_coupling_size_MHz": 4.31, "highest_NQR_line_MHz": 0.916}, "Ti2": {"Vzz_1e21_V_per_m2": -0.76, "asymmetry": 0.2, "isotope": "49Ti", "quadrupole_coupling_size_MHz": 4.53, "highest_NQR_line_MHz": 0.967}, "Ti3": {"Vzz_1e21_V_per_m2": 0.68, "asymmetry": 0.12, "isotope": "49Ti", "quadrupole_coupling_size_MHz": 4.07, "highest_NQR_line_MHz": 0.872}, "Ti4": {"Vzz_1e21_V_per_m2": -0.7, "asymmetry": 0.22, "isotope": "49Ti", "quadrupole_coupling_size_MHz": 4.17, "highest_NQR_line_MHz": 0.889}, "Ti5": {"Vzz_1e21_V_per_m2": -0.62, "asymmetry": 0.64, "isotope": "49Ti", "quadrupole_coupling_size_MHz": 3.72, "highest_NQR_line_MHz": 0.763}, "In": {"Vzz_1e21_V_per_m2": -0.09, "asymmetry": 0.25, "Vzz_axis": "along a", "isotope": "115In", "quadrupole_coupling_size_MHz": 1.66, "highest_NQR_line_MHz": 0.275}, "Sn1": {"Vzz_1e21_V_per_m2": 0.07, "asymmetry": 0.63}, "Sn2": {"Vzz_1e21_V_per_m2": -0.04, "asymmetry": 0.44}}}, "structure": {"cell": {"a": 5.273, "b": 5.274, "c": 10.546}, "sites": [["Ti", "2i", 0.2502, 0, 0], ["Ti", "2j", 0.25, 0, 0.5], ["Ti", "2r", 0, 0.5, 0.1253], ["Ti", "2r", 0, 0.5, 0.3751], ["Ti", "4v", 0.5, 0.2499, 0.2499], ["In", "1f", 0.5, 0.5, 0], ["Sn", "1h", 0.5, 0.5, 0.5], ["Sn", "2q", 0, 0, 0.2503]], "relaxed_in": "r²SCAN", "starting_structure": "a calculated one from the Alexandria database"}, "ground_state": {"method": "r²SCAN", "program": "dft", "energy_above_hull_meV_per_atom": 3, "magnetic_order": "ferromagnetic"}, "notes_on_the_results": {"notes": ["By Löwdin's projections, In's p orbital along the axis of Vzz holds 1.03 electrons, and the two across it 1.03 each on average. These counts move charge from anions to cations, so they compare only between sites with like neighbours, and to about 0.03 electron. In our tests an imbalance of under 0.2 electron followed the gradient poorly.", "At Ti1, Ti2, Ti3, Ti4, Ti5, Sn1 and Sn2, a coarser mesh of k-points may change the gradient by up to a quarter, or by 0.04 × 10²¹ V/m² where it is small."]}, "run_times": {"this_property": ["r²SCAN single point with electric field gradients, with its SCF unconverged, 2 runs (16 atoms, 648 k-points, spin-polarised): 7.7 to 14 min each on 16 vCPUs (AMD EPYC).", "r²SCAN single point with electric field gradients (16 atoms, 648 k-points, spin-polarised): 8.1 min on 32 vCPUs (AMD EPYC).", "r²SCAN single point with electric field gradients (16 atoms, 294 k-points, spin-polarised): 8.5 min on 16 vCPUs (AMD EPYC).", "r²SCAN single point (16 atoms, 384 k-points, spin-polarised): 9.7 min on 32 vCPUs (AMD EPYC).", "Together these used 18 vCPU-hours."]}}